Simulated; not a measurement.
{"formula": "PrRu3B2", "space_group": "P6/mmm", "property": "electric field gradients and quadrupole couplings", "method": {"name": "r²SCAN", "program": "our DFT code", "known_error": "In our tests on 74 crystals, 83 quadrupole couplings of various elements lay typically 10% from the measured ones, and within 25% four times in five, though small ones can be far off."}, "notes": ["The gradients are for atoms at rest. Vzz is the tensor's principal value of largest size. A coupling is the size of eQVzz/h, for the isotope's tabulated quadrupole moment Q (Stone, IAEA, INDC(NDS)-0833, 2021).", "In our tests on five metals of lanthanides with 4f in the core, each relaxed in both codes, our DFT code's and VASP's gradients at atoms other than the lanthanide and Pt differed by up to a quarter, and small ones and their asymmetries by more.", "Any hyperfine field from the 4f moments of Pr is left out.", "The remaining notes are on the crystal's structure and ground state.", "Pr is calculated as trivalent, with its 4f electrons held in the core, so their moment and levels are left out. Its PAW file is pslibrary's, regenerated with an added f projector that was set by agreement with VASP."], "caution": "Some of these results are doubtful; see the notes after them.", "structure": {"cell": {"a": 5.555, "c": 3.034}, "sites": [["Pr", "1a", 0, 0, 0], ["Ru", "3g", 0.5, 0, 0.5], ["B", "2c", "1/3", "2/3", 0]], "relaxed_in": "r²SCAN", "starting_structure": "a measured one from the Crystallography Open Database"}, "values": {"sites": {"Pr": {"Vzz_1e21_V_per_m2": null}, "Ru": {"Vzz_1e21_V_per_m2": 6.41, "asymmetry": 0.99, "isotope": "101Ru", "quadrupole_coupling_size_MHz": 71.2, "highest_NQR_line_MHz": 18.9}, "B": {"Vzz_1e21_V_per_m2": -0.13, "asymmetry": 0.0, "Vzz_axis": "along c", "isotope": "11B", "quadrupole_coupling_size_MHz": 0.129, "highest_NQR_line_MHz": 0.065}}}, "ground_state": {"method": "r²SCAN", "program": "our DFT code", "energy_above_hull_meV_per_atom": 52, "magnetic_order_without_4f_moments": "none"}, "notes_on_the_results": {"notes": ["In 10²¹ V/m², Vzz comes out as +31.6 (asymmetry 0.00) at Pr. That isn't given as a value, since the 4f electrons are frozen as a round shell, which leaves out their own gradient.", "By Löwdin's projections, B's p orbital along the axis of Vzz holds 0.84 electrons, and the two across it 0.83 each on average. These counts move charge from anions to cations, so they compare only between sites with like neighbours, and to about 0.03 electron. In our tests an imbalance of under 0.2 electron followed the gradient poorly.", "At Ru, a coarser mesh of k-points may change the gradient by up to a quarter, or by 0.04 × 10²¹ V/m² where it is small.", "Where the asymmetry is near 1, Vzz's sign and axis say little."]}, "run_times": {"this_property": ["Our DFT code, r²SCAN single point with electric field gradients, 2 runs (6 atoms): 15 s (3,024 k-points) and 26 s (6,075 k-points) on 4 vCPUs (AMD EPYC).", "Our DFT code, r²SCAN single point (6 atoms, 1,296 k-points): 13 s on 4 vCPUs (AMD EPYC).", "Together these used 3.6 vCPU-minutes."]}}